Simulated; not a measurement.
{"formula": "HgCd3Te4", "space_group": "I-42m", "property": "second-order optical susceptibility", "method": {"name": "r²SCAN perturbation theory to third order, for the electrons at low frequency with the ions held, on the structure from r²SCAN+rVV10", "program": "The DFT code, with our own scripts for the figures over directions", "known_error": "In our tests on CdTe, ZnGeP₂, GaAs and ZnO, whose gaps in r²SCAN are under 1.5 eV, the largest entries were 1.2, 1.2, 1.35 and 3.2 times those measured with infrared light (ZnO's by Zu et al., arXiv:2304.14532), and a smaller entry was far rougher."}, "notes": ["The response has local fields but no excitons, and keeps r²SCAN's own gap, which is about 0.8 eV on its k-mesh, though a mesh can miss the band edges.", "d is half of χ⁽²⁾, in Voigt's notation with x, y and z along a, b and c. Symmetry, and Kleinman's at low frequency, gives the entries that aren't listed, and all change sign in the inverted crystal.", "A powder's d is Kurtz and Perry's root mean square over orientations, which ignores phase matching. The largest d is a size, without its sign.", "A direction in square brackets is a lattice vector's.", "If spin–orbit coupling, which this response leaves out, makes the real gap narrower than r²SCAN's is without it, the electrons' response is probably larger, and if it closes or inverts the gap these values don't hold.", "The tests that give the known error had no compound of Hg.", "The remaining notes are on the crystal's structure and ground state.", "Without spin–orbit coupling, a narrow gap in r²SCAN+rVV10 of a compound of Sb, Te, Hg or Tl can be too wide as well as too narrow.", "With spin–orbit coupling a gap in r²SCAN+rVV10 is usually too narrow, so it needn't be nearer the real one than the gap without."], "values": {"powder_d_pm_per_V": 114, "largest_d_with_pump_and_harmonic_polarised_alike_pm_per_V": 156, "light_polarised_for_that_d": "along [221]", "d_pm_per_V": {"d14": -135}, "refractive_indices_for_light_polarised": {"across c": 2.952, "along c": 2.947}, "miller_ratio_pm_per_V": 0.25}, "structure": {"cell": {"a": 6.518, "c": 13.042}, "sites": [["Hg", "2a", 0, 0, 0], ["Cd", "2b", 0, 0, 0.5], ["Cd", "4d", 0, 0.5, 0.25], ["Te", "8i", 0.2494, 0.2494, 0.3747]], "relaxed_in": "r²SCAN+rVV10", "starting_structure": "a calculated one from the Alexandria database"}, "ground_state": {"method": "r²SCAN+rVV10", "program": "dft", "energy_above_hull_meV_per_atom": 3, "magnetic_order": "none"}, "notes_on_the_results": {"notes": ["Miller's ratio is the powder's d over the cube of the mean linear susceptibility. The run bounds its own numerical error at 0.19 pm/V in an entry of d."]}, "run_times": {"this_property": ["r²SCAN DFPT Raman tensors and χ⁽²⁾ with their ground state (8 atoms, 4×4×4 k-mesh, 7×7×7 k-mesh for the density and further k-points of its own for the field's response): 12 min on 16 vCPUs (AMD EPYC)."]}}